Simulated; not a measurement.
{"formula": "La5Cu2Sb", "space_group": "I4/mcm", "property": "electric field gradients and quadrupole couplings", "method": {"name": "r²SCAN", "program": "dft", "known_error": "In our tests on 74 crystals, none a known magnet or with a U, 83 quadrupole couplings lay typically 10% from the measured ones, but small ones can be far off, and in four salts with nearly degenerate d orbitals Fe's Mössbauer splittings were mostly 1.6 to 3 times too large."}, "notes": ["The gradients are for atoms at rest. Vzz is the tensor's principal value of largest size. A coupling is the size of eQVzz/h, for the isotope's tabulated quadrupole moment Q (Stone, IAEA, INDC(NDS)-0833, 2021). A site's number counts its element's sites in the structure's order.", "Spin–orbit coupling is left out, which can move the gradients at and beside Sb. In our tests it moved some heavy elements' by next to nothing, and Bi's in Bi₂Se₃ by over half.", "The gradients are those of the magnetic state, whose order, uneven filling of the orbitals or slight distortion can give a site a gradient or an asymmetry that the structure's symmetry forbids. Where it makes a site's atoms differ, the largest is given. An NQR line leaves out the hyperfine field of that order, which would split it."], "caution": "Some of these results are doubtful; see the notes after them.", "values": {"sites": {"La1": {"Vzz_1e21_V_per_m2": -4.18, "asymmetry": 0.0, "isotope": "139La", "quadrupole_coupling_size_MHz": 20.8, "highest_NQR_line_MHz": 4.46}, "La2": {"Vzz_1e21_V_per_m2": 6.59, "asymmetry": 0.41, "isotope": "139La", "quadrupole_coupling_size_MHz": 32.8, "highest_NQR_line_MHz": 6.92}, "Cu": {"Vzz_1e21_V_per_m2": -2.46, "asymmetry": 0.62, "Vzz_axis": "at right angles to c (towards a neighbouring Cu)", "isotope": "63Cu", "quadrupole_coupling_size_MHz": 13.1, "highest_NQR_line_MHz": 6.96}, "Sb": {"Vzz_1e21_V_per_m2": -8.76, "asymmetry": 0.0, "isotope": "121Sb", "quadrupole_coupling_size_MHz": 115, "highest_NQR_line_MHz": 34.5}}}, "structure": {"cell": {"a": 8.401, "c": 13.328}, "sites": [["La", "4c", 0, 0, 0], ["La", "16l", 0.1536, 0.6536, 0.1413], ["Cu", "8h", 0.3661, 0.8661, 0], ["Sb", "4a", 0, 0, 0.25]], "relaxed_in": "r²SCAN", "starting_structure": "a calculated one from the Alexandria database"}, "ground_state": {"method": "r²SCAN", "program": "dft", "energy_above_hull_meV_per_atom": 44, "magnetic_order": "ferromagnetic", "kind_of_order_is_decided_in_this_method": false}, "notes_on_the_results": {"notes": ["By Löwdin's projections, Cu's d orbitals hold 9.67 electrons, and dxy + dx²−y² − (dxz + dyz)/2 − dz² is −0.01, with z along the axis of Vzz. These counts move charge from anions to cations, so they compare only between sites with like neighbours, and to about 0.03 electron. A positive imbalance makes Vzz more positive, but uneven p orbitals, which aren't counted, often outweigh it.", "At La1, La2 and Sb, a coarser mesh of k-points may change the gradient by up to a quarter, or by 0.04 × 10²¹ V/m² where it is small.", "The remaining notes are on the crystal's structure and ground state.", "The magnetic order is undecided, since a rougher run with opposed spins, which are slight within the atomic spheres, ended near or below parallel spins and wasn't followed up. DFT often gives a metal weak moments that the real one lacks, so this one's may not be real."]}, "run_times": {"this_property": ["r²SCAN single point with electric field gradients, 2 runs (16 atoms, spin-polarised): 2.0 min (200 k-points) and 10 min (432 k-points) on 16 vCPUs.", "r²SCAN single point, 2 runs (16 atoms, 200 k-points, spin-polarised): 88 to 97 s each on 16 vCPUs.", "Together these used 4.1 vCPU-hours."]}}